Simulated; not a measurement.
{"formula": "CuNbTe2", "space_group": "P2_1/m", "property": "surface energy and work function", "of": {"face": "(1 0 -1)", "termination": "2 Te, with Nb at 0.62 Å beneath it as cut"}, "method": {"name": "r²SCAN on a slab", "program": "dft", "known_error": "In our r²SCAN tests, work functions were 0.2 eV too low on average and up to 0.7 (37 faces of 16 crystals), and five elements' mean surface energies within 21% of measurement; compounds' are untested."}, "notes": ["The surface stress is rough: in our test on one face of a metal, it went from 0.8 to 1.9 N/m with the mesh and the thickness.", "The cut breaks 6.3 Nb–Te (3.07 Å) bonds per nm², for the two new faces together.", "The slab is bare and stoichiometric. A learned potential (PET-OMat) chose its cut and starting positions, from which r²SCAN relaxed it. A reconstruction may have been missed, and no other thickness was tried.", "The values leave out spin–orbit coupling."], "caution": "Some of these results are doubtful; see the notes after them.", "structure": {"cell": {"a": 6.784, "b": 3.851, "c": 7.32, "beta": 108.41}, "sites": [["Cu", "2e", 0.1032, 0.25, 0.092], ["Nb", "2e", 0.3262, 0.25, 0.5059], ["Te", "2e", 0.506, 0.25, 0.2134], ["Te", "2e", 0.9941, 0.25, 0.7088]], "relaxed_in": "r²SCAN", "starting_structure": "a calculated one from the Materials Project", "slab": {"atoms": 24, "thickness_A": 17.1, "surface_cell": {"a": 3.85, "b": 8.26, "gamma": 90.0}}}, "values": {"surface_energy_J_per_m2": 0.2, "work_function_eV": 4.59, "tensile_surface_stress_averaged_over_directions_N_per_m": 1.1, "outer_atoms_move_out_from_slab_middle_A": {"Te": {"least": -0.01, "greatest": 0.11}}}, "ground_state": {"method": "r²SCAN", "program": "dft", "energy_above_hull_meV_per_atom": 24, "magnetic_order": "none"}, "notes_on_the_results": {"notes": ["The atoms of so soft a crystal can stay where the learned potential left them, with forces under the limit, so the outer atoms' moves are unsure."]}, "run_times": {"this_property": ["The learned potential PET-OMat, first guess at the structure, which DFT may not use (8 atoms): 7 s on 4 vCPUs (Intel Xeon).", "The learned potential PET-OMat, screening and relaxations of candidate slabs, 3 runs (at most 112 atoms): from 29 s (1 face) to 2.3 min (14 faces) on 16 vCPUs (AMD EPYC), summing to 3.9 min.", "r²SCAN relaxation in a fixed cell, 3 runs (cell with vacuum, 5 steps): from 22 s (16 atoms, 60 k-points) to 49 s (24 atoms, 50 k-points) on 16 vCPUs (AMD EPYC), summing to 1.9 min.", "r²SCAN single point, 6 runs: from 21 s (8 atoms, 1,200 k-points) to 63 s (24 atoms, 105 k-points, cell with vacuum) on 16 vCPUs, summing to 3.5 min.", "Together these used 2.5 vCPU-hours.", "These runs were for 3 cuts of its faces together."]}}